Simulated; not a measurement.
{"formula": "InCrVF6", "space_group": "P312", "property": "magnetic ground state among collinear orders", "method": {"name": "r²SCAN+U (U = 1 eV on Cr and 1 eV on V)", "program": "dft", "known_error": "On oxides and halides with a U in our tests, it told rightly whether a magnet has a net moment or is an antiferromagnet in 158 of 184, missed measured ordered moments by 0.3 μB on average, and gave an order to 10 of 11 that really have none. Its competing phases and elements may have used any of our builds. Put on one zero, their energies agreed within 0.13 meV per atom in nine of ten, but about one magnetic run in fifty ended in another state."}, "notes": ["The moments are spins alone, and a site's is that within a sphere whose radius is about 0.4 of its atom's shortest bond.", "In our tests on five chlorides and bromides, the gap in r²SCAN with a U was up to 1.5 eV too narrow. We have tested no fluoride, whose gap may be several eV too narrow."], "caution": "Some of these results are doubtful; see the notes after them.", "values": {"magnetic_order": "ferromagnetic", "kind_of_order_is_decided_in_this_method": false, "net_moment_μB_per_formula_unit": 6.0, "magnetisation_T": 0.47, "site_moments_μB": {"Cr": 2.45, "V": 2.27}, "list_of_orders": [{"order": "parallel spins", "energy_meV_per_magnetic_atom": 0}, {"order": "spins opposed in none of the Cr–V pairs at 3.09 Å, all of the Cr–Cr pairs at 5.93 Å and none of the Cr–V pairs at 6.19 Å", "energy_meV_per_magnetic_atom": 0.2}, {"order": "spins opposed in 1/3 of the Cr–V pairs at 3.09 Å, all of the Cr–Cr pairs at 5.93 Å and all of the Cr–V pairs at 6.19 Å", "energy_meV_per_magnetic_atom": 3.0}, {"order": "spins opposed in all of the Cr–V pairs at 3.09 Å, all of the Cr–Cr pairs at 5.93 Å and all of the Cr–V pairs at 6.19 Å", "energy_meV_per_magnetic_atom": 8.7}, {"order": "Cr opposed to V (spins opposed in all of the Cr–V pairs at 3.09 Å, none of the Cr–Cr pairs at 5.93 Å and all of the Cr–V pairs at 6.19 Å)", "energy_meV_per_magnetic_atom": 8.7}]}, "structure": {"cell": {"a": 5.359, "c": 5.927}, "sites": [["In", "1a", 0, 0, 0], ["Cr", "1d", "1/3", "2/3", 0.5], ["V", "1f", "2/3", "1/3", 0.5], ["F", "6l", 0.0229, 0.3783, 0.3214]], "relaxed_in": "r²SCAN+U (U = 1 eV on Cr and 1 eV on V)", "starting_structure": "a calculated one from the Alexandria database"}, "ground_state": {"method": "r²SCAN+U", "program": "dft", "energy_above_hull_meV_per_atom": 43}, "notes_on_the_results": {"notes": ["By their coarse meshes of k-points, the list's energies can be several meV off.", "The magnetic order is undecided, since the lowest states are too close to rank with confidence. One of them has opposed spins and no net moment, and the values are for another.", "This is the lowest state found from ten collinear starts. The list's distances and energies, per Cr or V atom, are from rougher runs with fewer k-points, on the structure relaxed from parallel spins. With the full k-points, and relaxed only where that promised a gain, the best other state lies 0.2 meV per Cr or V atom higher. The gap depends on the order: in r²SCAN+U and on the same k-points, another state, with opposed spins and no net moment, has a gap that is 0.16 eV wider. The list leaves out further states, from +3.0 up."]}}